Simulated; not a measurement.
{"formula": "K2HfH6", "space_group": "P-62m", "property": "point defect", "of": {"defect": "Ta on Hf's site"}, "method": {"name": "r²SCAN supercell at one k-point, searched from several starting structures in PBEsol, corrected for its size, and set against HSE06's band edges", "program": "VASP 6.6.1, with our DFT code for the band edges and the permittivity, and pydefect 0.10.1 for the correction"}, "notes": ["Charges from +1 to −1 were calculated, in a supercell of 81 atoms whose images lie 9.8 Å apart. There, at one mean-value k-point, away from Γ, VASP relaxed 14 defect structures with PBEsol, and then, with r²SCAN, the best at each charge that the defect held. A relaxation stops, often at its first step in the second functional, once it is predicted to gain under 4 meV more in the first or 8 meV in the second, and that gain is counted. One that runs out of steps may have up to 50 meV left. The size correction (after Kumagai and Oba) uses a static permittivity of 5.9 to 8.9 by axis.", "Where Ta has a partly filled d or f shell, its levels are less sure, since r²SCAN misplaces such a shell.", "Each charge's spin was chosen at a k-point that splits degenerate levels, and in PBEsol unless another came close there, so a higher one may be the true one. Only the nearest neighbours are listed, so longer bonds may be left out. HSE06 often makes so wide a gap too narrow, by a few tenths of an eV or, in the widest, by over 2 eV, so levels may lie further from one edge or both than is given, and one just inside the true gap may be missed. The edges' error also passes into the formation energies of charged states, and of those with a shallow or localised carrier.", "Spin–orbit coupling is left out, though it is strong in the 5d shell of Ta, so any level or spin that involves that shell is less sure.", "The remaining notes are on the crystal's structure and ground state.", "The gap in r²SCAN is typically 20 to 30% too narrow, by our tests."], "caution": "Some of these results are doubtful; see the notes after them.", "values": {"host_band_gap_eV": 4.88, "stable_charges": [1, 0, -1], "transition_levels": [{"charges": "+1/0", "above_valence_band_eV": 3.97, "below_conduction_band_eV": 0.91}, {"charges": "0/-1", "above_valence_band_eV": 4.35, "below_conduction_band_eV": 0.53}], "formation_energy_with_fermi_level_at_valence_band_top_eV": {"+1": -2.36, "0": 1.61, "-1": 5.96}, "formation_energy_with_fermi_level_in_mid_gap_eV": 0.08, "growth_for_these_energies": {"chemical_potentials_from_elements_at_0_K_eV": {"Ta": 0.0, "Hf": -0.47}, "in_equilibrium_with": ["solid KH from the Materials Project", "solid HfH₂ from the Materials Project", "solid Ta₂H from the Materials Project"]}, "unpaired_electrons": {"+1": 0, "0": 1, "-1": 0}, "capture_of_a_carrier": {"charge_before": 0, "captures": "hole", "zero_phonon_line_eV": 3.97, "relaxation_energy_eV": 0.35, "mean_phonon_energy_meV": 138, "huang_rhys_factor": null, "classical_barrier_to_nonradiative_capture_eV": 9.43, "emission_peak_if_radiative_eV": 3.62, "emission_width_at_300_K_eV": 0.52}}, "structure": {"cell": {"a": 6.318, "c": 3.257}, "sites": [["K", "2c", "1/3", "2/3", 0], ["Hf", "1b", 0, 0, 0.5], ["H", "3f", 0.1972, 0, 0], ["H", "3g", 0.6916, 0, 0.5]], "relaxed_in": "r²SCAN", "starting_structure": "a guess, made by putting other elements into another crystal's structure, and relaxing or resizing it with learned potentials"}, "ground_state": {"method": "r²SCAN", "program": "our DFT code", "energy_above_hull_meV_per_atom": 0, "magnetic_order": "none"}, "notes_on_the_results": {"notes": ["Aligned by the mean electrostatic potential, HSE06's valence-band top lies 0.40 eV below r²SCAN's, and its conduction-band bottom 0.26 eV above r²SCAN's, whose gap is 4.23 eV with the supercell's settings. These values leave out spin–orbit coupling, which narrows the ground state's gap by 0.10 eV. Unless it is said below, a deep level stays put while those edges move, so its depth changes by that edge's shift.", "At a charge of +1, it has 9 H at 1.82 to 1.92 Å, where Hf had 9 H at 1.95 to 2.05 Å. At a charge of 0, with one unpaired electron and 70% of the atoms' spin on one Ta and two Hf, it has 9 H at 1.83 to 1.94 Å, where Hf had 9 H at 1.95 to 2.05 Å. At a charge of −1, it has 8 H at 1.85 to 1.94 Å, where Hf had 9 H at 1.95 to 2.05 Å (of which 1 H is now 3.76 Å away), and one H atom has moved 1.6 Å away from the defect's site.", "By these energies the crystal can't form from H₂ at 1000 K and 1 bar (−0.71 eV for H), so the growth that needs the least of that gas is taken, whether or not it is the best.", "At a charge of 0 the defect can capture a hole from the valence-band top, which frees 3.97 eV. The atoms then move, by 1.3 amu^½ Å in mass-weighted distance, and give 0.35 eV to phonons, so the emission peaks at 3.62 eV. Of that relaxation, 0.23 eV is the correction for the cell's size, mostly for the ions' polarisation beyond it. The motion and its forces are only those within the cell. By the forces that set off that motion, the phonons' mean energy is 138 meV, and so the Huang–Rhys factor is 2.5. That makes the band 0.52 eV wide at half its height in the cold, and 0.52 eV at 300 K. The two states' parabolas cross 9.4 eV up, which is the classical barrier to capture without light. Any error in HSE06's gap passes into these energies. Stiff modes rule the phonons' mean energy, and far softer ones the atoms' motion, so that Huang–Rhys factor can't be trusted. This isn't the light of a transition within Ta's own d or f shells, which wasn't calculated. The hole is taken from its band's edge, though by this method it first traps itself in this crystal, by 0.85 eV, which would lower the zero-phonon line by as much. In our tests in GaN, this method's emission peaks were 0.15 to 0.9 eV too low.", "With the Fermi level less than 2.36 eV above the valence-band top its energy is below zero, so it would form until it had pushed the Fermi level back."], "on_the_method": {"known_error": "Twenty donors' levels were 0.15 eV from measured ones on average, but the seven deeper than 0.1 eV were 0.4 off and the worst 1.4; formation energies were 0.5 eV off for Schottky and Frenkel pairs, nearly all in halides, and a like calculation of neutral oxygen vacancies was 0.8 eV off."}}, "run_times": {"this_property": ["Our DFT code, r²SCAN single point (9 atoms, 112 k-points): 7 s on 4 vCPUs (Intel Xeon).", "Our DFT code, HSE06 single point with band energies (9 atoms, 54 k-points, bands at 4 k-points): 17 s on 16 vCPUs (Intel Xeon).", "Our DFT code, r²SCAN single point with band energies (9 atoms, 225 k-points, bands at 4 k-points): 13 s on 4 vCPUs (Intel Xeon).", "Our DFT code, r²SCAN DFPT Γ-point phonons, permittivity and Born charges with their ground state (9 atoms, 112 k-points, further k-points of its own for the field's response): 12 s on 16 vCPUs (Intel Xeon).", "pydefect, finite-size charge corrections, 16 runs: 2 to 3 s each on 4 vCPUs, summing to 39 s.", "Its runs, timed or not, include those on the perfect crystal, and any on an element, but not those behind its hull of competing phases."]}}